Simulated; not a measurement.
{"formula": "As2S3", "space_group": "Pnma", "property": "Bader charges", "method": {"name": "r²SCAN+rVV10, with Bader's analysis of the density", "program": "our DFT code", "known_error": "In our tests on over 100 crystals, our DFT code's and VASP's mean charges of an element differed by 0.01 e in the median, and by about 0.3 e at most, in perchlorates, where our DFT code's match a calculation with all the electrons."}, "notes": ["A Bader charge is not an oxidation state: in a salt it's usually smaller, and in an alloy it also counts how the atoms share the space.", "Our own script averages the atoms' charges, and gives any maximum of the density on a bond between two like atoms of a non-metal or metalloid to those atoms.", "The remaining notes are on the crystal's structure and ground state.", "The gap in r²SCAN+rVV10 is typically 20 to 30% too narrow, by our tests."], "caution": "The crystal's structure or ground state is in some doubt; see the notes after the results.", "values": {"mean_charges_e": {"As": 0.91, "S": -0.6}, "mean_basin_volumes_Å3": {"As": 17.9, "S": 24.8}}, "structure": {"cell": {"a": 11.213, "b": 3.536, "c": 11.1}, "sites": [["As", "4c", 0.0513, 0.25, 0.1741], ["As", "4c", 0.369, 0.25, 0.9596], ["S", "4c", 0.054, 0.25, 0.6182], ["S", "4c", 0.2023, 0.25, 0.3127], ["S", "4c", 0.3685, 0.25, 0.5617]], "relaxed_in": "r²SCAN+rVV10", "starting_structure": "a calculated one from the Open Quantum Materials Database"}, "ground_state": {"method": "r²SCAN+rVV10", "program": "our DFT code", "energy_above_hull_meV_per_atom": 46, "magnetic_order": "none"}, "notes_on_the_results": {"notes": ["The remaining notes are on the crystal's structure and ground state.", "The crystal lies 46 meV per atom above another structure of this formula, a measured one (COD 9008211) in space group P2_1/c, whose strongest bonds, judged by their lengths, form layers."]}, "run_times": {"this_property": ["Our DFT code, r²SCAN+rVV10 single point with Bader charges (20 atoms, 96 k-points): 13 s on 16 vCPUs (AMD EPYC)."]}}